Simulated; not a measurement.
{"formula": "C6H4N10S2Zn", "space_group": "C2/c", "property": "Bader charges", "method": {"name": "r²SCAN+rVV10, with Bader's analysis of the density", "program": "our DFT code", "known_error": "In our tests on over 100 crystals, our DFT code's and VASP's mean charges of an element differed by 0.01 e in the median, and by about 0.3 e at most, in perchlorates, where our DFT code's match a calculation with all the electrons."}, "notes": ["Sites are numbered by element in the order of the structure's list, and are given only where an element's atoms differ by 0.05 e or more.", "A Bader charge is not an oxidation state: in a salt it's usually smaller, and in an alloy it also counts how the atoms share the space.", "Our own script averages the atoms' charges, and gives any maximum of the density on a bond between two like atoms of a non-metal or metalloid to those atoms.", "The remaining notes are on the crystal's structure and ground state.", "The gap in r²SCAN+rVV10 is typically 20 to 30% too narrow, by our tests."], "values": {"mean_charges_e": {"Zn": 1.33, "C": 0.89, "N": -0.81, "H": 0.21, "S": 0.25}, "charges_of_unlike_sites_e": {"C1": 0.52, "C2": 1.09, "C3": 1.08, "N1": -1.49, "N2": -0.86, "N3": -0.75, "N4": -0.94, "N5": 0.01}, "mean_basin_volumes_Å3": {"Zn": 11.6, "C": 9.0, "N": 14.1, "H": 5.2, "S": 30.2}}, "structure": {"cell": {"a": 11.827, "b": 5.728, "c": 17.767, "beta": 106.96}, "sites": [["Zn", "4e", 0, 0.2337, 0.25], ["C", "8f", 0.0428, 0.0763, 0.6201], ["C", "8f", 0.1518, 0.5098, 0.8852], ["C", "8f", 0.2268, 0.2239, 0.8329], ["N", "8f", 0.0213, 0.0634, 0.1627], ["N", "8f", 0.126, 0.4579, 0.3094], ["N", "8f", 0.1735, 0.3625, 0.7758], ["N", "8f", 0.2158, 0.3089, 0.9027], ["N", "8f", 0.2403, 0.3061, 0.0274], ["H", "8f", 0.1265, 0.3807, 0.4269], ["H", "8f", 0.2255, 0.4346, 0.1711], ["S", "8f", 0.0701, 0.2688, 0.5619]], "relaxed_in": "r²SCAN+rVV10", "starting_structure": "a measured one from the Crystallography Open Database"}, "ground_state": {"method": "r²SCAN+rVV10", "program": "our DFT code", "energy_above_hull_meV_per_atom": 388, "magnetic_order": "none"}, "run_times": {"this_property": ["Our DFT code, r²SCAN+rVV10 single point with Bader charges (46 atoms, 80 k-points): 28 s on 16 vCPUs (AMD EPYC)."]}}